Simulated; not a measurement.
{"formula": "CaNiIn4", "space_group": "Cmcm", "property": "electron–phonon coupling and superconductivity", "method": {"name": "Harmonic phonons and their coupling to the electrons by linear response in r²SCAN, without spin–orbit coupling, and then the isotropic Eliashberg equations, with an assumed μ* of 0.13, the conventional value (arXiv:cond-mat/9604124), which we take at the phonons' root mean square energy", "program": "dft", "known_error": "In our tests on 39 superconductors it gave 0.3 to 5.5 times the measured transition temperature, and typically 1.3 times, on 20 its λ was typically 1.5 times the value inferred from experiment, and a few metals that hardly superconduct, or don't, got transitions of up to 12 K."}, "notes": ["The mesh of phonons stands for a supercell 13 Å wide. The electrons' smearing of 0.4 eV, with which the phonons were calculated, can hide a weak charge-density wave. For the sums over the Fermi surface, the phonons and their coupling were interpolated onto a much denser mesh.", "A transition temperature of zero means that none was found down to 0.1 K."], "caution": "Some of these results are doubtful; see the notes after them.", "values": {"electron_phonon_coupling_lambda": 0.31, "lambda_by_the_element_that_moves": {"Ca": 0.04, "Ni": 0.03, "In": 0.24}, "three_lowest_branches_share_of_lambda_percent": 17, "most_strongly_coupled_share_of_the_zone_that_gives_half_of_lambda_percent": 46, "superconducting_temperature_K": 0.0, "superconducting_temperature_at_other_mu_star_K": {"0.10": 0, "0.16": 0}, "superconducting_temperature_anisotropic_K": 0.0, "sommerfeld_coefficient_with_phonon_enhancement_mJ_per_K2_per_mol_of_formula_units": 6.1, "states_of_both_spins_at_fermi_level_per_eV_per_atom": 0.33, "plasma_energy_eV": 5.1, "root_mean_square_fermi_speed_1e6_m_per_s": 0.82, "coupling_weighted_logarithmic_mean_phonon_energy_meV": 11, "coupling_weighted_root_mean_square_phonon_energy_meV": 13, "lambda_times_mean_square_phonon_energy_meV2": 52, "phonon_energy_below_which_half_of_lambda_lies_meV": 11, "highest_phonon_energy_meV": 26}, "structure": {"cell": {"a": 4.402, "b": 16.668, "c": 7.317}, "sites": [["Ca", "4c", 0, 0.3755, 0.25], ["Ni", "4c", 0, 0.7264, 0.25], ["In", "4a", 0, 0, 0], ["In", "4c", 0, 0.5728, 0.25], ["In", "8f", 0, 0.188, 0.0484]], "relaxed_in": "r²SCAN", "starting_structure": "a measured one from the Crystallography Open Database"}, "ground_state": {"method": "r²SCAN", "program": "dft", "energy_above_hull_meV_per_atom": 14, "magnetic_order": "none"}, "notes_on_the_results": {"notes": ["With an eighth of the points on the mesh for the Fermi surface, λ comes out within 1%. The full mesh's density of states is within 3% of the converged one. The phonons' own mesh wasn't refined. At q = (0, 0, 0.5), q = (0, 1, 0), q = (0.5, 0.5, 0) and q = (0.5, 0.5, 0.5) in the reciprocal axes of the cell that is given, where a distortion would double the primitive cell, the phonons are merely interpolated, so an instability there could be missed."]}, "run_times": {"this_property": ["r²SCAN single point (12 atoms, 40 k-points): 14 s on 4 vCPUs (AMD EPYC).", "r²SCAN single point (12 atoms, 360 k-points): 16 s on 16 vCPUs (AMD EPYC).", "r²SCAN relaxation (12 atoms, 160 k-points, 4 steps): 11 s on 16 vCPUs (AMD EPYC).", "r²SCAN DFPT electron–phonon coupling with its ground state, Boltzmann resistivity and Eliashberg equations (12 atoms, 162 k-points, 6-point q-mesh, 3,072-point fine k- and q-mesh): 84 min on 60 vCPUs (Intel Xeon).", "Together these used 84 vCPU-hours."]}}